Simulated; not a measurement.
{"formula": "Mg3MnPd4", "space_group": "P4/mmm", "property": "magnetic moments under pressure", "method": {"name": "r²SCAN, from cells of slightly less and more volume with the shape and atoms relaxed, at 0 K", "program": "dft", "known_error": "In our tests of r²SCAN on three strongly magnetic metals, the net moment's fall with pressure was within 12% of the measured one in two of them, but three times too small in YFe₂, and in 29 crystals whose d ln m/d ln V was 1 or more, another meta-GGA found no magnetic order in half, and typically differed by a factor of two in the rest."}, "notes": ["The remaining notes are on the crystal's structure and ground state.", "r²SCAN can give a metal moments that are too large, or that the real one lacks, and can choose the wrong order."], "values": {"log_moment_slope_with_log_volume": 0.2, "hydrostatic_bulk_modulus_GPa": 112}, "structure": {"cell": {"a": 4.279, "c": 6.772}, "sites": [["Mg", "1a", 0, 0, 0], ["Mg", "1b", 0, 0, 0.5], ["Mg", "1c", 0.5, 0.5, 0], ["Mn", "1d", 0.5, 0.5, 0.5], ["Pd", "4i", 0, 0.5, 0.2535]], "relaxed_in": "r²SCAN", "starting_structure": "a calculated one from the Alexandria database"}, "ground_state": {"method": "r²SCAN", "program": "dft", "energy_above_hull_meV_per_atom": 17, "magnetic_order": "antiferromagnetic"}, "notes_on_the_results": {"notes": ["With 2% less and more volume (steps of 0.02 in ln V), and the shape and atoms relaxed, in the same magnetic order, the pressure changes by +2.35 and −2.14 GPa, which is a bulk modulus of 112 GPa. Each 1% of volume changes a by 0.32% and c by 0.36%.", "The integral of the spin density's size, which is 0.62 μB per atom, changes by −0.40% when squeezed and by +0.39% when stretched, so d ln m/d ln V is 0.20."]}, "run_times": {"this_property": ["r²SCAN relaxation in a fixed cell, 8 runs (16 atoms, 360 k-points, spin-polarised): from 25 s (1 step) to 52 s (3 steps) on 16 vCPUs (AMD EPYC), summing to 4.9 min."]}}